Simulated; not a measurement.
{"formula": "Ba3Sr2Pd2", "space_group": "C2/m", "property": "Bader charges", "method": {"name": "r²SCAN, with Bader's analysis of the density", "program": "our DFT code", "known_error": "In our tests on over 100 crystals, our DFT code's and VASP's mean charges of an element differed by 0.01 e in the median, and by about 0.3 e at most, in perchlorates, where our DFT code's match a calculation with all the electrons."}, "notes": ["Sites are numbered by element in the order of the structure's list, and are given only where an element's atoms differ by 0.05 e or more.", "A Bader charge is not an oxidation state: in a salt it's usually smaller, and in an alloy it also counts how the atoms share the space.", "Our own script averages the atoms' charges, and gives any maximum of the density on a bond between two like atoms of a non-metal or metalloid to those atoms.", "Electrons between the atoms, as in an electride, count as an atom's unless the density has a maximum there."], "caution": "The crystal's structure or ground state is in some doubt; see the notes after the results.", "structure": {"cell": {"a": 14.606, "b": 4.285, "c": 10.59, "beta": 116.71}, "sites": [["Ba", "2a", 0, 0, 0], ["Ba", "4i", 0.1184, 0, 0.4226], ["Sr", "4i", 0.3111, 0, 0.1957], ["Pd", "4i", 0.3198, 0, 0.7508]], "relaxed_in": "r²SCAN", "starting_structure": "a calculated one from the Alexandria database"}, "values": {"mean_charges_e": {"Ba": 0.88, "Sr": 0.67, "Pd": -1.99}, "charges_of_unlike_sites_e": {"Ba1": 0.95, "Ba2": 0.84}, "mean_basin_volumes_Å3": {"Ba": 38.7, "Sr": 40.9, "Pd": 49.0}}, "ground_state": {"method": "r²SCAN", "program": "our DFT code", "energy_above_hull_meV_per_atom": 40, "magnetic_order": "none"}, "notes_on_the_results": {"notes": ["The remaining notes are on the crystal's structure and ground state.", "The crystal's relaxation moved far from the starting structure."]}, "run_times": {"this_property": ["Our DFT code, r²SCAN single point with Bader charges (7 atoms, 288 k-points): 31 s on 4 vCPUs (Intel Xeon)."]}}